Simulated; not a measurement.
{"formula": "Ba3Al(BO3)3", "space_group": "R-3", "property": "point defect", "of": {"defect": "Ba vacancy"}, "method": {"name": "HSE06 supercell at one k-point, with the atoms held where r²SCAN left them after a search in PBEsol, and corrected for its size", "program": "VASP 6.6.1, with our DFT code for the band gap and the permittivities, and pydefect 0.10.1 for the correction", "known_error": "This sort of defect wasn't checked systematically, but donors' levels deeper than 0.1 eV were 0.3 eV from measured ones on average, and anion vacancies' 0.5 eV; it binds localised holes less deeply than our study in r²SCAN, by up to 2 eV in the widest gaps."}, "notes": ["Charges from +4 to −2 were calculated, in a supercell of 128 atoms whose images lie 12.6 Å apart. There, at one mean-value k-point, away from Γ, VASP relaxed 66 defect structures with PBEsol, and then, with r²SCAN, the best at each charge that the defect held. A relaxation stops, often at its first step in the second functional, once it is predicted to gain under 4 meV more in the first or 8 meV in the second, and that gain is counted. One that runs out of steps may have up to 50 meV left. The size correction (after Kumagai and Oba) uses a static permittivity of 10.1 to 10.5 by axis.", "The remaining notes are on the crystal's structure and ground state.", "The gap in r²SCAN is typically 20 to 30% too narrow, by our tests."], "caution": "Some of these results are doubtful; see the notes after them.", "structure": {"cell": {"a": 12.593, "c": 9.005}, "sites": [["Ba", "18f", 0.0377, 0.4717, 0.3012], ["Al", "3a", 0, 0, 0], ["Al", "3b", 0, 0, 0.5], ["B", "18f", 0.051, 0.173, 0.2333], ["O", "18f", 0.0153, 0.2562, 0.1935], ["O", "18f", 0.0268, 0.8914, 0.1315], ["O", "18f", 0.044, 0.1422, 0.3821]], "relaxed_in": "r²SCAN", "starting_structure": "a guess, made by putting other elements into another crystal's structure, and relaxing or resizing it with learned potentials"}, "values": {"stable_charges": null, "transition_levels": null}, "ground_state": {"method": "r²SCAN", "program": "our DFT code", "energy_above_hull_meV_per_atom": 2, "magnetic_order": "none"}, "notes_on_the_results": {"notes": ["VASP then ran HSE06 on five of the defect's structures and on the perfect cell, with the atoms held. Those are the states that were stable in r²SCAN or might become so, and the hybrid hasn't tested any other charge. The valence-band top is the perfect cell's highest level, moved by r²SCAN's step from its k-point to the true top, and the gap of 6.3 eV is HSE06's by our DFT code.", "Its levels in HSE06 aren't settled, since not every run finished soundly.", "Counting from the valence-band top, the study from r²SCAN's energies, in the same gap, has (+3/+1) unsettled at 0.32 eV; (+1/−1) unsettled at 0.59 eV; (−1/−2) at 1.90 eV. That study's energy at a charge of −1 isn't plain r²SCAN's, whose self-interaction tends to spread a carrier. The trapped hole's energy is taken from its orbital, as calculated in the same structure without that carrier. Not all of that study's levels are settled.", "These further numbers aren't settled. By HSE06's own states, at +3, +1, −1 and −2, (+3/+1) lies 0.39 eV above the valence-band top, (+1/−1) lies 1.04 eV above the valence-band top and (−1/−2) lies 1.14 eV above the valence-band top."]}, "run_times": {"this_property": ["Our DFT code, r²SCAN single point (32 atoms, 3×3×3 k-mesh): 16 s on 4 vCPUs (AMD EPYC).", "Our DFT code, HSE06 single point with band energies (32 atoms, 3×3×3 k-mesh, bands at 1 k-point): 84 s on 16 vCPUs (AMD EPYC).", "Our DFT code, r²SCAN single point with band energies (32 atoms, 54 k-points, bands at 4 k-points): 10 s on 16 vCPUs (AMD EPYC).", "Our DFT code, r²SCAN DFPT Γ-point phonons, permittivity and Born charges with their ground state (32 atoms, 3×3×3 k-mesh, further k-points of its own for the field's response): 43 s on 16 vCPUs (AMD EPYC).", "pydefect, finite-size charge corrections, 64 runs: 2 to 5 s each on 4 vCPUs, summing to 2.6 min.", "Its runs, timed or not, include those on the perfect crystal, and the semilocal search for the defect's structures."]}}